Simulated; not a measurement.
{"series": "Ions by the loss of X from GeBrX, in the gas", "what_changes": "the ligand X", "about": "These values are gathered from the members' own records, and the series may have further members that aren't given here. A pair of members is compared in the methods that have both. The methods disagree on it if two put it in opposite orders, each by more than any stated margin, and it's otherwise too close to tell if one is within that margin. Signs are counted likewise. A percentage is null where the mean size is within the margin. Agreement between methods doesn't show that they're right.", "quantities": [{"quantity": "the threshold at 0 K of dissociative attachment, with the electron on what is lost, in eV", "methods_and_checks": ["A threshold is the least energy that an electron has to bring for the parts at rest, with no barrier or resonance calculated, and a negative one means that the step gives out energy. Single points in PySCF, in a triple-zeta basis with diffuse functions (quadruple zeta for CCSD(T)), on ωB97X-D3(BJ) structures, with a shared spin–orbit shift and, unless the value is vertical, zero-point energy. A member may never have been made. Each ion has the lowest form that any start reached. Other isomers weren't searched for, and may lie lower. Thresholds of attachment aren't checked against measurements."], "members": [{"member": "e⁻ + GeHBr → GeBr + H⁻ (X = H)", "ωB97M-V": 1.99, "PBE0-D3(BJ)": 2.07, "r²SCAN-D4": 2.02, "B2GP-PLYP-D3(BJ)": 2.17, "CCSD(T)": 2.05}, {"member": "e⁻ + GeMeBr → GeBr + CH3⁻ (X = Me)", "ωB97M-V": 2.63, "PBE0-D3(BJ)": 2.7, "r²SCAN-D4": 2.61, "B2GP-PLYP-D3(BJ)": 2.68, "CCSD(T)": 2.62}, {"member": "e⁻ + GeFBr → GeBr + F⁻ (X = F)", "ωB97M-V": 2.04, "PBE0-D3(BJ)": 2.02, "r²SCAN-D4": 2.1, "B2GP-PLYP-D3(BJ)": 2.0, "CCSD(T)": 2.03}, {"member": "e⁻ + GeClBr → GeBr + Cl⁻ (X = Cl)", "ωB97M-V": 0.43, "PBE0-D3(BJ)": 0.5, "r²SCAN-D4": 0.5, "B2GP-PLYP-D3(BJ)": 0.48, "CCSD(T)": 0.45}, {"member": "e⁻ + GeBr2 → GeBr + Br⁻ (X = Br)", "ωB97M-V": 0.11, "PBE0-D3(BJ)": 0.2, "r²SCAN-D4": 0.19, "B2GP-PLYP-D3(BJ)": 0.2, "CCSD(T)": 0.1}, {"member": "e⁻ + GeBrI → GeBr + I⁻ (X = I)", "ωB97M-V": -0.31, "PBE0-D3(BJ)": -0.17, "r²SCAN-D4": -0.21, "B2GP-PLYP-D3(BJ)": -0.14, "CCSD(T)": -0.29}], "agreement": {"margin": 0.05, "all methods": {"on_each_member's_sign": {"agree": 6, "disagree": 0}, "on_each_pair's_order": {"agree": 14, "disagree": 1}}, "PBE0-D3(BJ) against ωB97M-V": {"on_each_member's_sign": {"agree": 6, "disagree": 0}, "on_each_pair's_order": {"agree": 14, "disagree": 0, "too_close_to_tell": 1}, "mean_difference": 0.0717, "mean_absolute_difference_as_percent_of_the_mean_size": 6.3, "mean_absolute_difference_in_changes_between_members_as_percent_of_their_mean_size": 3.9}, "r²SCAN-D4 against ωB97M-V": {"on_each_member's_sign": {"agree": 6, "disagree": 0}, "on_each_pair's_order": {"agree": 14, "disagree": 0, "too_close_to_tell": 1}, "mean_difference": 0.0533, "mean_absolute_difference_as_percent_of_the_mean_size": 4.8, "mean_absolute_difference_in_changes_between_members_as_percent_of_their_mean_size": 3.4}, "B2GP-PLYP-D3(BJ) against ωB97M-V": {"on_each_member's_sign": {"agree": 6, "disagree": 0}, "on_each_pair's_order": {"agree": 14, "disagree": 0, "too_close_to_tell": 1}, "mean_difference": 0.0833, "mean_absolute_difference_as_percent_of_the_mean_size": 7.7, "mean_absolute_difference_in_changes_between_members_as_percent_of_their_mean_size": 6.8}, "CCSD(T) against ωB97M-V": {"on_each_member's_sign": {"agree": 6, "disagree": 0}, "on_each_pair's_order": {"agree": 14, "disagree": 0, "too_close_to_tell": 1}, "mean_difference": 0.0117, "mean_absolute_difference_as_percent_of_the_mean_size": 1.7, "mean_absolute_difference_in_changes_between_members_as_percent_of_their_mean_size": 2.1}}}, {"quantity": "the threshold at 0 K of dissociative ionisation, in eV", "methods_and_checks": ["A threshold is the least energy that an electron has to bring for the parts at rest, with no barrier or resonance calculated, and a negative one means that the step gives out energy. Single points in PySCF, in a triple-zeta basis with diffuse functions (quadruple zeta for CCSD(T)), on ωB97X-D3(BJ) structures, with a shared spin–orbit shift and, unless the value is vertical, zero-point energy. A member may never have been made. Each ion has the lowest form that any start reached. Other isomers weren't searched for, and may lie lower. The check that follows covers only the members that are marked as within it. On 16 measured thresholds of dissociative ionisation (of halomethanes, three hydrides and three carbonyls), ωB97M-V is off by a mean of 0.25 eV (2.1%), which passes the limit of 3% that was set beforehand, as do its trends."], "members": [{"member": "e⁻ + GeHBr → GeBr⁺ + H + 2 e⁻ (X = H)", "ωB97M-V": 10.01, "PBE0-D3(BJ)": 10.0, "r²SCAN-D4": 10.09, "B2GP-PLYP-D3(BJ)": 9.94, "CCSD(T)": 10.08}, {"member": "e⁻ + GeMeBr → GeBr⁺ + CH3 + 2 e⁻ (X = Me)", "ωB97M-V": 9.94, "PBE0-D3(BJ)": 9.97, "r²SCAN-D4": 9.88, "B2GP-PLYP-D3(BJ)": 9.89, "CCSD(T)": 9.98}, {"member": "e⁻ + GeFBr → GeBr⁺ + F + 2 e⁻ (X = F)", "ωB97M-V": 12.63, "PBE0-D3(BJ)": 12.58, "r²SCAN-D4": 12.78, "B2GP-PLYP-D3(BJ)": 12.61, "CCSD(T)": 12.68}, {"member": "e⁻ + GeClBr → GeBr⁺ + Cl + 2 e⁻ (X = Cl)", "ωB97M-V": 11.28, "PBE0-D3(BJ)": 11.37, "r²SCAN-D4": 11.46, "B2GP-PLYP-D3(BJ)": 11.25, "CCSD(T)": 11.27}, {"member": "e⁻ + GeBr2 → GeBr⁺ + Br + 2 e⁻ (X = Br)", "ωB97M-V": 10.59, "PBE0-D3(BJ)": 10.8, "r²SCAN-D4": 10.91, "B2GP-PLYP-D3(BJ)": 10.69, "CCSD(T)": 10.67}, {"member": "e⁻ + GeBrI → GeBr⁺ + I + 2 e⁻ (X = I)", "ωB97M-V": 9.87, "PBE0-D3(BJ)": 10.14, "r²SCAN-D4": 10.19, "B2GP-PLYP-D3(BJ)": 10.03, "CCSD(T)": 9.96}], "agreement": {"margin": 0.05, "all methods": {"on_each_member's_sign": {"agree": 6, "disagree": 0}, "on_each_pair's_order": {"agree": 12, "disagree": 2, "too_close_to_tell": 1}}, "PBE0-D3(BJ) against ωB97M-V": {"on_each_member's_sign": {"agree": 6, "disagree": 0}, "on_each_pair's_order": {"agree": 12, "disagree": 2, "too_close_to_tell": 1}, "mean_difference": 0.09, "mean_absolute_difference_as_percent_of_the_mean_size": 1.0, "mean_absolute_difference_in_changes_between_members_as_percent_of_their_mean_size": 12.6}, "r²SCAN-D4 against ωB97M-V": {"on_each_member's_sign": {"agree": 6, "disagree": 0}, "on_each_pair's_order": {"agree": 13, "disagree": 2}, "mean_difference": 0.165, "mean_absolute_difference_as_percent_of_the_mean_size": 1.7, "mean_absolute_difference_in_changes_between_members_as_percent_of_their_mean_size": 14.4}, "B2GP-PLYP-D3(BJ) against ωB97M-V": {"on_each_member's_sign": {"agree": 6, "disagree": 0}, "on_each_pair's_order": {"agree": 12, "disagree": 2, "too_close_to_tell": 1}, "mean_difference": 0.015, "mean_absolute_difference_as_percent_of_the_mean_size": 0.7, "mean_absolute_difference_in_changes_between_members_as_percent_of_their_mean_size": 8.7}, "CCSD(T) against ωB97M-V": {"on_each_member's_sign": {"agree": 6, "disagree": 0}, "on_each_pair's_order": {"agree": 14, "disagree": 0, "too_close_to_tell": 1}, "mean_difference": 0.0533, "mean_absolute_difference_as_percent_of_the_mean_size": 0.5, "mean_absolute_difference_in_changes_between_members_as_percent_of_their_mean_size": 3.5}}}, {"quantity": "the threshold at 0 K of dissociative attachment, with the electron on what remains, in eV", "methods_and_checks": ["A threshold is the least energy that an electron has to bring for the parts at rest, with no barrier or resonance calculated, and a negative one means that the step gives out energy. Single points in PySCF, in a triple-zeta basis with diffuse functions (quadruple zeta for CCSD(T)), on ωB97X-D3(BJ) structures, with a shared spin–orbit shift and, unless the value is vertical, zero-point energy. A member may never have been made. Each ion has the lowest form that any start reached. Other isomers weren't searched for, and may lie lower. Thresholds of attachment aren't checked against measurements."], "members": [{"member": "e⁻ + GeHBr → GeBr⁻ + H (X = H)", "ωB97M-V": 1.43, "PBE0-D3(BJ)": 1.25, "r²SCAN-D4": 1.22, "B2GP-PLYP-D3(BJ)": 1.36, "CCSD(T)": 1.38}, {"member": "e⁻ + GeMeBr → GeBr⁻ + CH3 (X = Me)", "ωB97M-V": 1.36, "PBE0-D3(BJ)": 1.22, "r²SCAN-D4": 1.01, "B2GP-PLYP-D3(BJ)": 1.31, "CCSD(T)": 1.28}, {"member": "e⁻ + GeFBr → GeBr⁻ + F (X = F)", "ωB97M-V": 4.06, "PBE0-D3(BJ)": 3.83, "r²SCAN-D4": 3.91, "B2GP-PLYP-D3(BJ)": 4.03, "CCSD(T)": 3.98}, {"member": "e⁻ + GeClBr → GeBr⁻ + Cl (X = Cl)", "ωB97M-V": 2.7, "PBE0-D3(BJ)": 2.62, "r²SCAN-D4": 2.6, "B2GP-PLYP-D3(BJ)": 2.67, "CCSD(T)": 2.57}, {"member": "e⁻ + GeBr2 → GeBr⁻ + Br (X = Br)", "ωB97M-V": 2.02, "PBE0-D3(BJ)": 2.06, "r²SCAN-D4": 2.04, "B2GP-PLYP-D3(BJ)": 2.11, "CCSD(T)": 1.97}, {"member": "e⁻ + GeBrI → GeBr⁻ + I (X = I)", "ωB97M-V": 1.3, "PBE0-D3(BJ)": 1.39, "r²SCAN-D4": 1.33, "B2GP-PLYP-D3(BJ)": 1.45, "CCSD(T)": 1.25}], "agreement": {"margin": 0.05, "all methods": {"on_each_member's_sign": {"agree": 6, "disagree": 0}, "on_each_pair's_order": {"agree": 12, "disagree": 2, "too_close_to_tell": 1}}, "PBE0-D3(BJ) against ωB97M-V": {"on_each_member's_sign": {"agree": 6, "disagree": 0}, "on_each_pair's_order": {"agree": 12, "disagree": 2, "too_close_to_tell": 1}, "mean_difference": -0.0833, "mean_absolute_difference_as_percent_of_the_mean_size": 5.9, "mean_absolute_difference_in_changes_between_members_as_percent_of_their_mean_size": 12.6}, "r²SCAN-D4 against ωB97M-V": {"on_each_member's_sign": {"agree": 6, "disagree": 0}, "on_each_pair's_order": {"agree": 13, "disagree": 2}, "mean_difference": -0.127, "mean_absolute_difference_as_percent_of_the_mean_size": 6.7, "mean_absolute_difference_in_changes_between_members_as_percent_of_their_mean_size": 14.3}, "B2GP-PLYP-D3(BJ) against ωB97M-V": {"on_each_member's_sign": {"agree": 6, "disagree": 0}, "on_each_pair's_order": {"agree": 12, "disagree": 2, "too_close_to_tell": 1}, "mean_difference": 0.01, "mean_absolute_difference_as_percent_of_the_mean_size": 3.3, "mean_absolute_difference_in_changes_between_members_as_percent_of_their_mean_size": 8.3}, "CCSD(T) against ωB97M-V": {"on_each_member's_sign": {"agree": 6, "disagree": 0}, "on_each_pair's_order": {"agree": 14, "disagree": 0, "too_close_to_tell": 1}, "mean_difference": -0.0733, "mean_absolute_difference_as_percent_of_the_mean_size": 3.4, "mean_absolute_difference_in_changes_between_members_as_percent_of_their_mean_size": 2.8}}}]}